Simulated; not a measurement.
{"formula": "NaEuCr2O8", "space_group": "I-4", "property": "band gap", "method": {"name": "HSE06, without phonons or spin–orbit coupling", "program": "dft", "known_error": "We have no test on trivalent europium, whose empty 4f level may set the gap, and in our tests on three chalcogenides of divalent europium, whose gaps start from 4f levels, HSE06 was 1 to 1.5 eV narrower than the measured gap."}, "notes": ["HSE06's band edges were sought on its k-mesh, at points where the ground state's bands lie at or near their edges, and where its own levels pointed to a narrower gap. So a place that symmetry doesn't fix is usually taken from those bands, and is only rough.", "HSE06 with spin–orbit coupling isn't set up here for magnets.", "Spin–orbit coupling, which is left out, splits a partly filled f shell, and may change this gap markedly.", "Coordinates of k are in the reciprocal axes of the conventional cell.", "The remaining notes are on the crystal's structure and ground state.", "r²SCAN puts Eu's filled 4f levels too high, which narrows the gap of a compound of divalent Eu or closes it, and its volume can be 5% too small. It also binds trivalent Eu too weakly, by about 0.6 eV for each Eu atom beyond its usual error, in our test against measurement.", "r²SCAN can choose the wrong magnetic order, or give one to a crystal that really has none."], "caution": "The crystal's structure or ground state is in some doubt; see the notes after the results.", "structure": {"cell": {"a": 5.06, "c": 11.547}, "sites": [["Na", "2a", 0, 0, 0], ["Eu", "2c", 0, 0.5, 0.25], ["Cr", "2b", 0, 0, 0.5], ["Cr", "2d", 0, 0.5, 0.75], ["O", "8g", 0.1181, 0.2399, 0.419], ["O", "8g", 0.1273, 0.7437, 0.8261]], "relaxed_in": "r²SCAN", "starting_structure": "a calculated one, made by putting other elements into a structure from the Materials Project or the Crystallography Open Database and relaxing it with the learned potential PET-OMat"}, "values": {"band_gap_eV": 2.58, "gap_type": "direct", "valence_top_at": "near k = (0.08, 0.22, 0)", "conduction_bottom_at": "near k = (0.08, 0.22, 0)", "least_direct_gap_eV": 2.58, "band_gap_with_spin_orbit_eV": null}, "ground_state": {"method": "r²SCAN", "program": "dft", "energy_above_hull_meV_per_atom": 21, "band_gap_eV": 0.33, "magnetic_order": "ferromagnetic", "kind_of_order_is_decided_in_this_method": false}, "notes_on_the_results": {"notes": ["Both edges belong to the majority spin.", "The conduction bands are as low at a point near k = (0.31, 0, 0), to within 0.01 eV.", "The remaining notes are on the crystal's structure and ground state.", "The crystal lies 21 meV per atom above another structure of this formula, one built by analogy with a form of NaLaCr₂O₈, in space group I-4m2.", "Its Eu has a moment of about 6 μB, which marks it as trivalent, or nearly so. The real trivalent ion has no moment in its ground state, since its orbital moment, which is left out here, cancels its spin. r²SCAN also puts its one empty majority-spin 4f level at or just above the Fermi level, which closes any real gap or makes it far too narrow.", "The magnetic order is undecided, since the lowest states are too close to rank with confidence."]}, "run_times": {"this_property": ["HSE06 single point with band energies (12 atoms, 4×4×4 k-mesh, bands at 3 k-points, spin-polarised): 24 s on 16 vCPUs (AMD EPYC)."]}}